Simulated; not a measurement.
{"material": "amorphous Ga₂₉Ge₁₂Te₅₉", "family": "selector and phase-change alloys", "design": {"base": "Te", "second": "Ga", "second_percent": 29, "third": "Ge", "third_percent": 12, "fourth": null, "fourth_percent": 0}, "nominal_atomic_percent": {"Ga": 29.0, "Ge": 12.0, "Te": 59.0}, "method": "One cell of this glass, which learned potentials quenched from the melt and DFT then relaxed. One cell's values scatter about the glass's. The melts were cooled under a load, which was chosen to bring six trial glasses near their measured densities. So fast a quench leaves more disorder than a real glass has, and the composition may really crystallise or unmix. VASP then calculated the cells in r²SCAN+rVV10 at one k-point, without spin. A cell counts as relaxed if no force is over 0.15 eV/Å. A learned potential proposes how the ions follow a strain or a field, and directions in which it slides are pinned. That can leave one cell's modulus a fifth too high. The moduli are Voigt's averages, an upper bound. Neighbours are counted within 0.4 Å of the sum of their covalent radii but not across four-membered rings, and their means are over the atoms. The mean bond length averages each kind of bond's median. The formation energy is from the elements' crystals and molecules, whose runs had their own cutoff and k-meshes, with no correction. The electrons' responses are plain r²SCAN's. The spectrum is of independent electrons on a finer mesh, with the empty bands raised by HSE06's shift. Tauc's line is fitted where α is 100,000 to 400,000 per cm. The index is at 1550 nm, from that spectrum alone. The index leaves out the defects' absorption, below the Tauc gap or under 0.25 eV in r²SCAN. A nearly gapless cell's index can be a fifth from the others'.", "check_against_measurements": {"summary": "Against measurements on chalcogenide films and glasses, this method's mean error, and its root-mean-square error in a change, were: density 3% low and 4% (32 cases, and 1 with no value); Young's modulus 14% low and 20% (32 cases); index 7% high and 11% (18 cases); dielectric constant κ 4% high and 24% (8 cases, and 2 with no value); Tauc gap 22% low and 29% (27 cases). Over amorphous materials of all sorts, they were 1% high and 2% for 50 bond lengths, and 1% high and 13% for 53 coordination numbers. Between like materials the Tauc gap did no better than predicting no change. There were too few cases to judge dielectric constant κ. No formation energy or thermal conductivity was compared.", "properties": {"density": {"bar": "met", "least_change_taken_as_resolved": "10%"}, "Young's modulus": {"bar": "missed, with an error in a change of 20%, against a bar of 13% and 44% for predicting no change", "least_change_taken_as_resolved": "22%"}, "refractive index": {"bar": "missed, with an error in a change of 11%, against a bar of 3.5% and 22% for predicting no change", "least_change_taken_as_resolved": "13%"}, "mean bond length": {"bar": "missed, with an error in a change of 2.7% among films, against a bar of 2% and 22% for predicting no change", "least_change_taken_as_resolved": "4%"}, "mean coordination number": {"bar": "missed, with an error in a change of 13% (15% among films), against a bar of 10% and 69% for predicting no change", "least_change_taken_as_resolved": "17%"}}, "failed": {"Tauc gap, between like materials": "an error in a change of 29%, against a bar of 9% and 24% for predicting no change"}}, "atoms_in_the_cell": {"Ga": 28, "Ge": 12, "Te": 58}, "density_g_per_cm3": 5.279, "youngs_modulus_gpa": 28.08, "mean_coordination": 3.061, "mean_bond_length_angstrom": 2.673, "formation_energy_ev_per_atom": -0.218, "static_dielectric_constant": 15.659, "refractive_index": 3.355, "tauc_gap_ev": 0.987, "bulk_modulus_gpa": 18.967, "shear_modulus_gpa": 11.203, "electronic_dielectric_constant": 10.057, "hse06_gap_between_levels_at_gamma_ev": 1.18, "failures": [], "structure_from_the_learned_potential": {"cubic_cell_side_angstrom": 14.716, "positions_angstrom": {"Ga": [[2.219, 7.976, 1.281], [8.554, 2.417, 8.648], [14.259, 5.68, 8.79], [11.968, 4.098, 2.497], [2.612, 11.284, 0.904], [6.711, 8.997, 7.051], [8.622, 9.21, 0.278], [7.214, 12.754, 1.405], [13.571, 12.446, 10.184], [4.146, 3.203, 13.921], [9.271, 10.371, 8.645], [10.828, 1.768, 0.367], [11.469, 5.031, 10.562], [0.806, 9.367, 9.584], [14.468, 0.081, 6.675], [10.566, 12.35, 1.804], [3.611, 6.763, 8.441], [12.859, 13.583, 13.115], [5.195, 10.32, 13.862], [5.181, 1.504, 2.382], [8.37, 13.983, 7.752], [5.431, 6.359, 14.423], [4.487, 14.232, 13.597], [12.215, 8.758, 9.974], [2.597, 13.949, 4.61], [0.367, 5.474, 3.543], [3.967, 4.726, 2.986], [2.364, 12.65, 8.331]], "Ge": [[9.906, 5.46, 14.62], [5.204, 1.344, 6.346], [9.08, 10.875, 4.882], [5.191, 5.259, 11.052], [6.443, 12.524, 7.557], [12.699, 3.475, 5.996], [11.401, 1.161, 11.402], [5.647, 4.392, 7.114], [8.408, 4.741, 2.645], [7.305, 3.82, 11.623], [11.433, 6.176, 3.699], [10.677, 8.255, 2.584]], "Te": [[7.775, 4.893, 8.692], [2.744, 9.379, 13.715], [7.828, 0.36, 10.052], [1.186, 7.51, 7.791], [5.155, 14.273, 4.177], [8.776, 13.403, 3.412], [0.641, 5.969, 0.983], [6.02, 11.018, 5.439], [0.467, 14.285, 9.18], [0.729, 13.636, 2.848], [3.318, 5.526, 12.999], [9.352, 1.354, 13.013], [14.031, 5.44, 11.458], [14.052, 3.035, 3.603], [9.041, 11.744, 14.41], [2.833, 10.819, 10.114], [4.657, 7.101, 2.078], [2.972, 2.699, 1.534], [1.291, 9.96, 2.645], [4.905, 7.774, 10.413], [10.167, 9.815, 11.023], [1.927, 1.332, 5.921], [9.902, 2.422, 2.758], [11.792, 10.52, 3.304], [10.306, 12.351, 7.222], [2.194, 13.706, 0.103], [14.332, 12.514, 5.289], [13.782, 1.261, 12.372], [13.442, 10.528, 8.376], [5.108, 7.076, 6.277], [5.641, 12.315, 12.304], [5.288, 10.978, 1.715], [11.802, 6.631, 8.439], [4.563, 14.141, 8.406], [14.519, 11.645, 12.51], [0.062, 3.448, 7.751], [12.1, 0.792, 6.049], [11.233, 2.694, 9.272], [3.697, 4.184, 9.124], [6.664, 10.539, 9.264], [9.339, 5.777, 11.949], [2.473, 5.087, 5.017], [2.215, 11.573, 5.907], [13.497, 7.042, 4.952], [6.851, 8.327, 13.253], [9.409, 5.395, 5.097], [6.2, 3.512, 3.8], [8.147, 1.368, 6.218], [9.251, 8.488, 6.834], [6.527, 0.394, 0.412], [12.245, 4.021, 14.578], [12.279, 14.206, 0.912], [14.15, 8.415, 11.797], [11.014, 8.014, 14.666], [6.677, 4.048, 14.416], [8.101, 8.657, 2.777], [3.927, 1.505, 12.024], [11.149, 13.29, 10.985]]}}, "structure_relaxed_by_dft": {"cubic_cell_side_angstrom": 14.761, "positions_angstrom": {"Ga": [[2.252, 8.0, 1.26], [8.563, 2.481, 8.672], [14.307, 5.676, 8.771], [12.013, 4.142, 2.466], [2.602, 11.297, 0.836], [6.752, 8.998, 7.12], [8.662, 9.247, 0.281], [7.21, 12.781, 1.428], [13.588, 12.482, 10.214], [4.195, 3.243, 13.997], [9.332, 10.402, 8.68], [10.848, 1.831, 0.327], [11.513, 5.028, 10.599], [0.801, 9.36, 9.636], [14.485, 0.065, 6.649], [10.568, 12.416, 1.798], [3.598, 6.731, 8.486], [12.921, 13.644, 13.158], [5.236, 10.327, 13.895], [5.183, 1.509, 2.44], [8.329, 14.056, 7.783], [5.48, 6.412, 14.466], [4.535, 14.3, 13.695], [12.26, 8.747, 10.025], [2.589, 13.955, 4.605], [0.39, 5.503, 3.579], [4.002, 4.737, 3.025], [2.334, 12.636, 8.369]], "Ge": [[9.938, 5.529, 14.67], [5.15, 1.286, 6.374], [9.12, 10.932, 4.939], [5.234, 5.248, 11.089], [6.427, 12.539, 7.636], [12.724, 3.498, 5.991], [11.438, 1.188, 11.419], [5.692, 4.4, 7.133], [8.399, 4.804, 2.593], [7.367, 3.779, 11.745], [11.49, 6.232, 3.685], [10.746, 8.311, 2.574]], "Te": [[7.784, 4.974, 8.721], [2.775, 9.361, 13.725], [7.79, 0.431, 10.077], [1.187, 7.535, 7.798], [5.157, 14.29, 4.179], [8.774, 13.443, 3.43], [0.678, 5.97, 1.01], [6.093, 11.047, 5.5], [0.44, 14.309, 9.173], [0.728, 13.617, 2.831], [3.359, 5.557, 13.041], [9.364, 1.363, 13.032], [14.139, 5.378, 11.455], [14.087, 3.064, 3.6], [9.041, 11.809, 14.446], [2.81, 10.849, 10.197], [4.69, 7.112, 2.09], [2.988, 2.716, 1.552], [1.252, 9.993, 2.574], [4.841, 7.785, 10.462], [10.208, 9.812, 11.069], [1.956, 1.295, 5.937], [9.931, 2.479, 2.714], [11.845, 10.596, 3.274], [10.295, 12.422, 7.24], [2.203, 13.765, 0.134], [14.353, 12.478, 5.325], [13.85, 1.296, 12.354], [13.466, 10.534, 8.432], [5.136, 7.075, 6.331], [5.636, 12.374, 12.354], [5.295, 10.996, 1.702], [11.841, 6.632, 8.481], [4.515, 14.171, 8.425], [14.507, 11.662, 12.546], [0.06, 3.441, 7.731], [12.109, 0.828, 6.057], [11.262, 2.717, 9.272], [3.694, 4.159, 9.174], [6.711, 10.534, 9.333], [9.363, 5.777, 11.975], [2.493, 5.093, 5.057], [2.19, 11.584, 5.933], [13.554, 7.102, 4.957], [6.918, 8.341, 13.261], [9.434, 5.447, 5.047], [6.237, 3.521, 3.842], [8.179, 1.402, 6.249], [9.304, 8.534, 6.844], [6.572, 0.412, 0.476], [12.281, 4.06, 14.589], [12.285, 14.3, 0.886], [14.198, 8.298, 11.842], [11.07, 8.097, 14.686], [6.735, 4.087, 14.507], [8.164, 8.664, 2.777], [3.99, 1.522, 12.106], [11.164, 13.358, 11.046]]}}, "run_times": ["melt and quench on a learned NEP in LAMMPS, and an anneal on PET-MAD-S 1.6, 6 runs (98 to 102 atoms): 916 to 1,143 s each on 4 vCPUs (AMD EPYC).", "r²SCAN+rVV10 relaxation in VASP, 6 runs (98 to 102 atoms): 462 to 1,713 s each on 16 vCPUs (AMD EPYC, Intel Xeon).", "r²SCAN response to a field in VASP, 4 runs (98 to 102 atoms): 1,345 to 3,645 s each on 16 vCPUs (AMD EPYC, Intel Xeon).", "r²SCAN+rVV10 force constants in VASP, 4 runs (98 to 102 atoms): 588 to 974 s each on 16 vCPUs (AMD EPYC, Intel Xeon).", "r²SCAN+rVV10 elastic constants in VASP, 6 runs (98 to 102 atoms): 957 to 1,953 s each on 16 vCPUs (AMD EPYC, Intel Xeon).", "HSE06 levels in VASP, 4 runs (98 to 102 atoms): 214 to 521 s each on 16 vCPUs (AMD EPYC).", "r²SCAN optical spectrum in VASP, 4 runs (98 to 102 atoms): 650 to 1,079 s each on 16 vCPUs (AMD EPYC)."]}